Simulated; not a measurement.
{"formula": "Eu5SiO4Cl6", "space_group": "C2/c", "property": "Bader charges", "method": {"name": "r²SCAN, with Bader's analysis of the density", "program": "our DFT code", "known_error": "In our tests on over 100 crystals, our DFT code's and VASP's mean charges of an element differed by 0.01 e in the median, and by about 0.3 e at most, in perchlorates, where our DFT code's match a calculation with all the electrons."}, "notes": ["A Bader charge is not an oxidation state: in a salt it's usually smaller, and in an alloy it also counts how the atoms share the space.", "Our own script averages the atoms' charges, and gives any maximum of the density on a bond between two like atoms of a non-metal or metalloid to those atoms.", "The remaining notes are on the crystal's structure and ground state.", "r²SCAN can make the volume of a compound of divalent Eu 5% too small.", "r²SCAN puts europium's filled 4f states too high, so the real gap may be much wider than r²SCAN's.", "r²SCAN can choose the wrong magnetic order, or give one to a crystal that really has none."], "values": {"mean_charges_e": {"Eu": 1.6, "Si": 3.29, "O": -1.6, "Cl": -0.82}, "mean_basin_volumes_Å3": {"Eu": 19.6, "Si": 2.8, "O": 15.7, "Cl": 28.7}}, "structure": {"cell": {"a": 8.918, "b": 13.93, "c": 11.102, "beta": 103.41}, "sites": [["Eu", "4e", 0, 0.7004, 0.25], ["Eu", "8f", 0.054, 0.1293, 0.4812], ["Eu", "8f", 0.1519, 0.4212, 0.1316], ["Si", "4e", 0, 0.9223, 0.25], ["O", "8f", 0.0818, 0.0187, 0.8744], ["O", "8f", 0.1291, 0.1484, 0.7126], ["Cl", "4c", 0.25, 0.25, 0], ["Cl", "4e", 0, 0.2546, 0.25], ["Cl", "8f", 0.1307, 0.3507, 0.5477], ["Cl", "8f", 0.176, 0.4694, 0.8601]], "relaxed_in": "r²SCAN", "starting_structure": "a measured one from the Crystallography Open Database"}, "ground_state": {"method": "r²SCAN", "program": "our DFT code", "energy_above_hull_meV_per_atom": 0, "magnetic_order": "ferromagnetic"}, "run_times": {"this_property": ["Our DFT code, r²SCAN single point with Bader charges (32 atoms, 72 k-points, spin-polarised): 2.0 min on 16 vCPUs (AMD EPYC)."]}}